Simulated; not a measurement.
{"formula": "Ba2Sr2CaTi5O15", "space_group": "Pm", "property": "piezoelectric response", "method": {"name": "r²SCAN, from the Berry phases and stresses of strained cells, the Born charges and the vibrations at Γ, at 0 K", "program": "dft", "known_error": "In our tests of r²SCAN on three crystals like wurtzite, d₃₃ was 2 to 20% from the measured one, and a soft crystal's coefficients, or those whose electrons' and atoms' parts largely cancel, can be much further off."}, "notes": ["The coefficients are the independent ones of one domain, in Voigt's notation, with x along a and y in the plane of a and b. e is for a held strain, and d for a free crystal. Both change sign in the inverted crystal.", "The remaining notes are on the crystal's structure and ground state.", "The gap in r²SCAN is typically 20 to 30% too narrow, by our tests."], "caution": "Some of these results are doubtful; see the notes after them.", "values": {"largest_longitudinal_e_C_per_m2": null, "largest_longitudinal_d_pC_per_N": null, "largest_shear_d_pC_per_N": null, "size_of_hydrostatic_d_pC_per_N": null, "largest_longitudinal_g_mV_m_per_N": null, "largest_thickness_coupling_k2_percent": null, "largest_shear_thickness_coupling_k2_percent": null, "largest_clamped_film_e31f_C_per_m2": null, "largest_harvesting_figure_GPa": null, "e_C_per_m2": null, "d_pC_per_N": null}, "structure": {"cell": {"a": 8.803, "b": 3.916, "c": 8.921, "beta": 88.94}, "sites": [["Ba", "1a", 0, 0, 0], ["Ba", "1a", 0.2025, 0, 0.3991], ["Sr", "1a", 0.3994, 0, 0.7926], ["Sr", "1a", 0.599, 0, 0.19], ["Ca", "1a", 0.7883, 0, 0.5757], ["Ti", "1b", 0.0929, 0.5, 0.6942], ["Ti", "1b", 0.3037, 0.5, 0.089], ["Ti", "1b", 0.5015, 0.5, 0.4948], ["Ti", "1b", 0.6967, 0.5, 0.8871], ["Ti", "1b", 0.8947, 0.5, 0.2972], ["O", "1a", 0.1094, 0, 0.7061], ["O", "1a", 0.3115, 0, 0.1036], ["O", "1a", 0.517, 0, 0.5089], ["O", "1a", 0.7003, 0, 0.9046], ["O", "1a", 0.8968, 0, 0.3156], ["O", "1b", 0.1037, 0.5, 0.2057], ["O", "1b", 0.212, 0.5, 0.9056], ["O", "1b", 0.3102, 0.5, 0.6056], ["O", "1b", 0.419, 0.5, 0.3048], ["O", "1b", 0.5052, 0.5, 1.0025], ["O", "1b", 0.6074, 0.5, 0.7058], ["O", "1b", 0.7124, 0.5, 0.4205], ["O", "1b", 0.7968, 0.5, 0.1163], ["O", "1b", 0.9047, 0.5, 0.8061], ["O", "1b", 1.0014, 0.5, 0.5123]], "relaxed_in": "r²SCAN", "starting_structure": "a calculated one from the Materials Project"}, "ground_state": {"method": "r²SCAN", "program": "dft", "energy_above_hull_meV_per_atom": 17, "magnetic_order": "none"}, "notes_on_the_results": {"notes": ["The numbers that follow are only as calculated, and are too unsure to count as results. A small error in the forces would change the coefficients e by more than a quarter, mostly through the vibration at 44 cm⁻¹. That vibration's kinetic energy is 47% O, 32% Ti and 17% Ca.", "Piezoelectric stress coefficients, with x along a and y in the plane of a and b: e₁₁ = −11.88, e₁₂ = −0.52, e₁₃ = 5.90, e₁₅ = −4.29, e₂₄ = −24.27, e₂₆ = −13.90, e₃₁ = 4.42, e₃₂ = −0.59, e₃₃ = −8.55 and e₃₅ = 0.06 C/m².", "Elastic constants, with the atoms free and no field: C₁₁ = 251, C₁₂ = 107, C₁₃ = 94.1, C₂₂ = 316, C₂₃ = 98.2, C₃₃ = 177, C₄₄ = 42.7, C₅₅ = 74.7, C₆₆ = 92.9, C₁₅ = −27.8, C₂₅ = −8.2, C₃₅ = −47.5 and C₄₆ = −43.3 GPa.", "The longitudinal e is largest in size along (x, y, z) = (0.30, 0.79, 0.53), at −23.01 C/m². Of that, −0.14 comes from the electrons with the atoms held, and −22.87 from the atoms' shifts, to which the vibration at 44 cm⁻¹ (47% O, 32% Ti and 17% Ca, by kinetic energy) gives −20.89.", "A plate's most nearly longitudinal thickness vibration has a coupling k² of up to 48.3%, with the plate's normal along (x, y, z) = (0.43, 0.26, 0.86). Along it, the stiffness against stretching is 132 GPa. A shear thickness vibration's k² is too unsure to count as a result, since a small error in the forces would change it by more than a quarter.", "A clamped film's transverse coefficient e₃₁,f is too unsure to count as a result, since a small error in the forces would change it by more than a quarter.", "The strain coefficients d are too unsure to count one by one, since together they would change by more than a quarter with C₁₁, C₂₂, … C₆₆ each 1 GPa stiffer and the vibrations stiffer by their likely error. Most of that change comes from the vibrations, the lowest of which is at 44 cm⁻¹. So stiffened, the largest longitudinal d would be 87.2 pC/N and the largest shear coefficient would be 200 pC/N. A plate's largest voltage coefficient g is less sensitive, and is 98.0 mV m/N in size, with the field along (x, y, z) = (0.48, 0.00, 0.88). The hydrostatic coefficient, which is the polarisation that an equal pressure on all sides gives, is less sensitive, and is 37.1 pC/N in size.", "Those oversensitive figures came out as follows: the shear k² 83.6%, e₃₁,f 40.76 C/m², e₃₁,f²/ε 173.2 GPa, the largest longitudinal d 613.5 pC/N and the largest shear coefficient 1574.3 pC/N."]}, "run_times": {"this_property": ["r²SCAN DFPT Γ-point phonons, permittivity and Born charges with their ground state (25 atoms, 63 k-points, further k-points of its own for the field's response): 2.6 min on 16 vCPUs (Intel Xeon).", "r²SCAN DFPT Γ-point phonons with their ground state (25 atoms, 192 k-points): 5.3 min on 16 vCPUs (Intel Xeon).", "r²SCAN single point with Berry-phase polarisation, 5 runs (25 atoms, 63 k-points): 50 to 52 s each on 4 vCPUs (Intel Xeon), summing to 4.2 min.", "r²SCAN single point with Berry-phase polarisation, 4 runs (25 atoms, 63 k-points): 20 to 62 s each on 16 vCPUs (Intel Xeon), summing to 2.1 min.", "Together these used 3.0 vCPU-hours."]}}